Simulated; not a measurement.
{"formula": "LaHf2Fe9", "space_group": "R-3m", "property": "relaxed structure and formation energy", "method": {"name": "r²SCAN", "program": "dft", "known_error": "On magnetic metals in our tests, it missed measured formation enthalpies by 0.08 eV per atom and volumes by 2% on average. Its competing phases and elements may have used any of our builds. Put on one zero, their energies agreed within 0.13 meV per atom in nine of ten, but about one magnetic run in fifty ended in another state."}, "notes": ["A learned potential took the relaxation's first steps, and DFT finished it. No distortion of lower symmetry was looked for, except any that an order of spins or orbitals brings, so the crystal may be unstable against one.", "The values with spin–orbit coupling rest on a further run, with no atom moved and the spins started along c. All the others leave it out.", "The hull is built from a list of measured and predicted phases of these elements, in the same method. Most of those were relaxed by a learned potential and then loosely by DFT, which in a few left the potential's cell as it was.", "In our tests the cohesive energies of 22 transition metals missed by 0.4 eV per atom on average, and a compound carries its elements' errors in proportion.", "The states at the Fermi level are averaged over about 0.1 eV.", "A label such as Fe1 counts that element's sites, in the structure's order.", "Our list of phases has no other structure of this formula, so none was compared.", "r²SCAN puts the magnetic metals Cr, Fe and Co too low in energy beside many of their compounds, so one that has been made can seem unstable, most of all where that element is among its competing phases. In our tests, the formation energies of CoSb, Co₂P, Zr₂Co, HfCo₂, FeGe, FeSi and Cr₃Si lay about 0.1 to 0.2 eV per atom above measured ones, but those of Pt's alloys with Cr or Fe (CrPt₃, FePt, FePt₃ and Fe₃Pt) lay about as far below.", "r²SCAN can give a metal moments that are too large, or that the real one lacks, and can choose the wrong order."], "values": {"formation_energy_eV_per_atom": -0.066, "energy_above_hull_meV_per_atom": 66, "cohesive_energy_eV_per_atom": 4.95, "band_gap_eV": 0.0, "states_at_fermi_level_per_eV_per_atom": 0.52, "unenhanced_sommerfeld_coefficient_mJ_per_K2_per_mol_of_atoms": 1.22, "density_g_per_cm3": 9.29, "volume_Å3_per_atom": 14.87, "magnetic_order": "ferrimagnetic", "kind_of_order_is_decided_in_this_method": true, "net_moment_μB_per_formula_unit": 18.64, "formation_energy_with_spin_orbit_eV_per_atom": -0.069, "band_gap_with_spin_orbit_eV": 0.0, "states_at_fermi_level_with_spin_orbit_per_eV_per_atom": 0.52, "dimensions_of_bonding": 3, "is_polar": false, "nearest_neighbours_Å": {"Fe–Fe": 2.44, "Hf–Fe": 2.88, "La–Fe": 2.91}, "neighbours": {"La": "18 Fe (6 at 2.91 and 12 at 3.28 Å) and 2 Hf at 3.48 Å", "Hf": "12 Fe (6 at 2.88, 3 at 2.90 and 3 at 2.97 Å), 3 Hf at 3.12 Å and 1 La at 3.48 Å", "Fe1": "6 Fe at 2.44 Å and 6 Hf at 2.97 Å [icosahedron]", "Fe2": "9 Fe (3 at 2.54, 3 at 2.56 and 3 at 2.91 Å) and 3 La at 2.91 Å", "Fe3": "7 Fe at 2.44 to 2.56 Å, 3 Hf (2 at 2.88 and 1 at 2.90 Å) and 2 La at 3.28 Å [icosahedron]"}, "lowest_mixture_of_other_formulas": [{"formula": "HfFe5", "space_group": "F-43m", "share_of_atoms": 0.833, "formation_energy_eV_per_atom": -0.133, "structure_is_by_analogy": true}, {"formula": "HfFe2", "space_group": "Fd-3m", "share_of_atoms": 0.083, "formation_energy_eV_per_atom": -0.256, "structure_is_from": "the Materials Project"}, {"formula": "La", "share_of_atoms": 0.083}], "energy_above_that_mixture_meV_per_atom": 66}, "structure": {"cell": {"a": 5.048, "c": 24.253}, "sites": [["La", "3a", 0, 0, 0], ["Hf", "6c", 0, 0, 0.1435], ["Fe", "3b", 0, 0, 0.5], ["Fe", "6c", 0, 0, 0.333], ["Fe", "18h", 0.1656, 0.8344, 0.2471]], "relaxed_in": "r²SCAN", "before_relaxation": {"source": "a guess, made by putting other elements into a known structure and scaling its cell", "space_group": "R-3m", "cell": {"a": 5.011, "c": 23.965}, "sites": [["La", "3a", 0, 0, 0], ["Hf", "6c", 0, 0, 0.1429], ["Fe", "3b", 0, 0, 0.5], ["Fe", "6c", 0, 0, 0.333], ["Fe", "18h", 0.1652, 0.8348, 0.2483]]}}, "notes_on_the_results": {"notes": ["The formation energy is relative to double hcp La, hcp Hf and ferromagnetic bcc Fe."]}, "run_times": {"relaxation_and_ground_state": ["The learned potential PET-OMat, first guess at the structure, which DFT may not use (12 atoms): 9 s on 4 vCPUs (AMD EPYC).", "r²SCAN single point, 3 runs (12 atoms, spin-polarised): from 16 s (64 k-points) to 83 s (256 k-points, light settings) on 4 vCPUs, summing to 2.1 min.", "r²SCAN relaxation, 4 runs (spin-polarised): from 13 s (12 atoms, 256 k-points, 6 steps) to 39 s (24 atoms, 128 k-points, 5 steps) on 16 vCPUs, summing to 1.8 min.", "r²SCAN single point, 11 runs (12 atoms, 256 k-points, light settings): from 7 s to 62 s (spin-polarised) on 4 vCPUs, summing to 6.0 min.", "r²SCAN single point, 9 runs (spin-polarised): from 9 s (12 atoms, 500 k-points) to 91 s (24 atoms, 256 k-points) on 16 vCPUs, summing to 5.4 min.", "r²SCAN single point with band energies (12 atoms, 500 k-points, bands at 150 k-points, spin-polarised): 22 s on 16 vCPUs (AMD EPYC).", "r²SCAN single point with density of states (12 atoms, 108 k-points, 864-point k-mesh for the density of states, spin-polarised): 56 s on 16 vCPUs (Intel Xeon).", "r²SCAN+SOC single point with density of states (12 atoms, 108 k-points, 864-point k-mesh for the density of states): 64 s on 16 vCPUs (Intel Xeon).", "Together these used 3.1 vCPU-hours."]}}